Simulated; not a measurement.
{"formula": "Sc5Co4Ir", "space_group": "P4/mmm", "property": "magnetocrystalline anisotropy and orbital moments", "method": {"name": "r²SCAN with spin–orbit coupling, in the projected form, by second variation, summed by tetrahedra", "program": "dft", "known_error": "On 20 ferromagnetic metals in our tests, given their measured structures and orders, it had the measured easy direction for 16 and the anisotropy constant within a factor of two for 10, but another order can reverse its sign. r²SCAN has no unique form for spins that can tilt. On 60 random magnets with small cells, in the DFT code but with smearing, older PAW data and coarser k-meshes, the spin–orbit part in its multicollinear form, which we trust less, differed from the projected form's by a median of 21%, and had the other sign for 6. In the projected form, second variation came within 10% of self-consistent runs for 56 of the 58 of those that had both."}, "notes": ["The anisotropy is for 0 K, and includes the dipolar energy. We haven't tested the orbital moments against measurements.", "The remaining notes are on the crystal's structure and ground state.", "r²SCAN puts the magnetic metals Cr, Fe and Co too low in energy beside many of their compounds, so one that has been made can seem unstable, most of all where that element is among its competing phases.", "r²SCAN can give a metal moments that are too large, or that the real one lacks, and can choose the wrong order."], "caution": "Some of these results are doubtful; see the notes after them.", "structure": {"cell": {"a": 3.171, "c": 15.606}, "sites": [["Sc", "1a", 0, 0, 0], ["Sc", "2g", 0, 0, 0.1978], ["Sc", "2g", 0, 0, 0.3957], ["Co", "2h", 0.5, 0.5, 0.0987], ["Co", "2h", 0.5, 0.5, 0.2963], ["Ir", "1d", 0.5, 0.5, 0.5]], "relaxed_in": "r²SCAN", "starting_structure": "a calculated one from the Alexandria database"}, "values": {"anisotropy_constant_MJ_per_m3": -0.038, "anisotropy_energy_meV_per_magnetic_atom": -0.0094, "easy_plane_at_right_angles_to": "c", "direction_is_clear_of_the_k_point_error": true, "orbital_moments_μB": {"spins along c": {"Sc3": -0.002, "Co1": 0.042, "Co2": 0.041, "Ir": 0.01}, "spins along a": {"Sc3": -0.008, "Co1": 0.048, "Co2": 0.041, "Ir": 0.002}}}, "ground_state": {"method": "r²SCAN", "program": "dft", "energy_above_hull_meV_per_atom": 15, "magnetic_order": "antiferromagnetic"}, "notes_on_the_results": {"notes": ["In the calculated order, spins are opposed in all of the Co1–Co1 pairs at 3.08 Å and in all of the Co1–Co2 pairs at 3.08 Å. An element's sites are numbered as they come in the structure. The real crystal's pattern can be another.", "Spin–orbit coupling is added to the collinear state by second variation. In r²SCAN the spin moments within atomic spheres are Sc3 ±0.19, Co1 ±1.25, Co2 ±1.20, Ir ±0.03 μB.", "The spins lie in the plane at right angles to c. Along c they cost 0.0094 meV per magnetic atom more, so K = −0.0384 MJ/m³, to within about 0.0165 from the k-points and how they are summed.", "In meV per magnetic atom, the energy along a less that along c is made of −0.0061 from spin–orbit coupling in second variation with smearing, +0.0032 from removing the smearing and −0.0065 from the dipolar fields between the atoms (without a sample's shape). Half the change in each element's spin–orbit energy is Sc +0.0103, Co −0.1024, Ir +0.0802. That splits what two elements cause together equally between them, and would add up to the first part if second order were exact. The shares leave out what removing the smearing adds, so they are at best a rough guide to which element causes the anisotropy.", "Orbital moments are means over a site's atoms, projected on orthogonalised (Löwdin) atomic orbitals, in second variation, and positive where parallel to the atom's spin.", "The elements' parts nearly cancel, so second variation may be far off a self-consistent result.", "The dipolar part is summed over the spin density of the run without spin–orbit coupling. It leaves out each atom's field on itself, taking an atom to be all the points that lie nearest to it. With touching spheres as the atoms, it would be −0.0044 meV per magnetic atom, in place of −0.0065.", "In its projected form, r²SCAN sees the spin density only along the direction that is being tested, so a tilt of the spins away from that direction has no exchange field.", "By the DFT code's own check, second variation's spin–orbit part may be off even in sign, through terms of higher order in the coupling or too coarse a k-mesh.", "The finest k-mesh has 1,296 points. The directions' energies are summed on it by tetrahedra, which have no smearing but converge more slowly with the k-mesh. The density, the spin and orbital moments and the elements' shares have a Gaussian smearing of 0.1 eV. The PAW data and the cutoff, of 627 eV, are the defaults of the DFT code.", "The remaining notes are on the crystal's structure and ground state.", "Against the structure on which the magnetic orders were first compared, the lowest one's relaxation strains the crystal by up to 1.6%."]}, "run_times": {"this_property": ["r²SCAN single point (20 atoms, 162 k-points, spin-polarised): 80 s on 8 vCPUs (Intel Xeon).", "NumPy and SciPy, dipolar sum over the spin density: 17 s on 8 vCPUs (Intel Xeon).", "r²SCAN single point with force-theorem magnetic anisotropy, continued from the converged state, 2 runs (20 atoms, 162 k-points, spin-polarised): 3.0 min and 9.6 min (1,296-point k-mesh for the non-self-consistent bands) on 8 vCPUs (Intel Xeon).", "Together these used 1.9 vCPU-hours."]}}